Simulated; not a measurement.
{"formula": "Li3DySb2", "space_group": "P-3m1", "property": "point defect", "of": {"defect": "interstitial H"}, "method": {"name": "HSE06 supercell at one k-point, with the atoms held where r²SCAN left them after a search in PBEsol, and corrected for its size", "program": "VASP 6.6.1, with our DFT code for the band gap and the permittivities, and pydefect 0.10.1 for the correction", "known_error": "Hydrogen's levels were 0.09 eV from measured ones on average in eight semiconductors; those tests had no host whose gap r²SCAN closes."}, "notes": ["A shallow level's depth isn't the hybrid's own, since the model takes its mass and permittivity from the study in r²SCAN.", "The remaining notes are on the crystal's structure and ground state.", "Dy is calculated as trivalent, with its 4f electrons held in the core, so their moment and levels are left out. Its PAW file is pslibrary's, regenerated with an added f projector that was set by agreement with VASP.", "The ground state's values with spin–orbit coupling are our DFT code's without it, plus the changes that VASP finds in r²SCAN, since our DFT code can't add it with our PAW files that hold 4f electrons in the core."], "caution": "Some of these results are doubtful; see the notes after them.", "values": {"host_band_gap_eV": 0.12, "stable_charges": [0, -1], "transition_levels": [{"charges": "0/-1", "above_valence_band_eV": 0.0, "below_conduction_band_eV": 0.12, "kind": "shallow acceptor"}]}, "structure": {"cell": {"a": 4.527, "c": 7.172}, "sites": [["Li", "1a", 0, 0, 0], ["Li", "2d", "1/3", "2/3", 0.1475], ["Dy", "1b", 0, 0, 0.5], ["Sb", "2d", "1/3", "2/3", 0.7479]], "relaxed_in": "r²SCAN", "starting_structure": "a calculated one from the Materials Project"}, "ground_state": {"method": "r²SCAN", "program": "our DFT code", "energy_above_hull_meV_per_atom": 0, "magnetic_order_without_4f_moments": "none"}, "notes_on_the_results": {"notes": ["Charges from +1 to −1 were calculated, in a supercell of 54 atoms whose images lie 10.6 Å apart. There, at one mean-value k-point, away from Γ, VASP relaxed nine defect structures with PBEsol, and then, with r²SCAN, the best at each charge that the defect held. A relaxation stops, often at its first step in the second functional, once it is predicted to gain under 4 meV more in the first or 8 meV in the second, and that gain is counted. One that runs out of steps may have up to 50 meV left. The size correction (after Kumagai and Oba) uses a static permittivity of 24 to 28 by axis, from our DFT code's perturbation theory with r²SCAN. That functional gives this crystal next to no gap, so the permittivity is a rough one, from a coarse k-mesh that avoids the points of high symmetry.", "VASP then ran HSE06 on two of the defect's structures and on the perfect cell, with the atoms held. Those are the states that were stable in r²SCAN or might become so, and the hybrid hasn't tested any other charge. The valence-band top is the perfect cell's highest level, moved by r²SCAN's step from its k-point to the true top, and the gap of 0.1 eV is HSE06's by our DFT code. Spin–orbit coupling is left out, and may narrow that gap by up to a few tenths of an eV. The 4f electrons of Dy are held in the core, so any band edge, level or trapping that they would bring is left out.", "As the Fermi level rises through the gap, the defect's charge goes from 0 to −1. (0/−1) is shallow: no deeper state of its hole was found, and a hydrogen-like model with a calculated band mass of 0.23 free-electron masses binds it by under 0.01 eV. No positive state was found to be stable in the gap.", "Counting from the valence-band top, the study from r²SCAN's energies, in the same gap, has (0/−1) shallow, under 0.01 eV from the valence-band top by a hydrogen-like model.", "At a charge of −1, it has 1 Li at 1.86 Å and 3 Dy at 2.32 to 2.42 Å.", "In HSE06 some of the charge is in a band at a charge of 0, so that state is left out.", "These further numbers aren't settled. A state at a charge of 0 isn't counted, since some of the charge is in a band. If it is counted, then by HSE06's own states, at 0 and −1, (0/−1) lies 0.18 eV inside the valence band. The energy of so spread a hole depends on the cell. At its one k-point, the perfect crystal's highest filled level lies 0.37 eV below the valence-band top, and the hole gains up to 0.11 eV by exchange with itself.", "Only its likeliest places were calculated, so a lower one may have been missed. With so narrow a gap in r²SCAN the bands are far from parabolic, so the band mass is rough, and so is a shallow level's depth. Only the nearest neighbours are listed, so longer bonds may be left out.", "In r²SCAN the crystal's bands meet or nearly do, so its step to the valence-band top is rough.", "The remaining notes are on the crystal's structure and ground state.", "The ground state's bands, in r²SCAN, touch or overlap only slightly, and that functional can close a real gap."]}, "run_times": {"this_property": ["Our DFT code, r²SCAN single point, 2 runs (6 atoms): 6 s (100 k-points) and 8 s (384 k-points) on 4 vCPUs (AMD EPYC).", "Our DFT code, HSE06 single point with band energies (6 atoms, 144 k-points, bands at 1 k-point): 38 s on 16 vCPUs (AMD EPYC).", "Our DFT code, r²SCAN single point with band energies (6 atoms, 196 k-points, bands at 4 k-points): 7 s on 4 vCPUs (AMD EPYC).", "Our DFT code, r²SCAN DFPT permittivity and Born charges with their ground state (6 atoms, 75 k-points): 1.8 min on 4 vCPUs (AMD EPYC).", "Our DFT code, r²SCAN DFPT Γ-point phonons with their ground state (6 atoms, 75 k-points): 4.2 min on 4 vCPUs (AMD EPYC).", "pydefect, finite-size charge corrections, 10 runs: 2 to 4 s each on 4 vCPUs, summing to 26 s.", "Its runs, timed or not, include those on the perfect crystal, and the semilocal search for the defect's structures."]}}